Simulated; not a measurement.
{"material": "amorphous B₁O₀.₉₁N₀.₃₉ on InAs", "family": "amorphous insulators on silicon, germanium and other cubic channels", "design": {"channel": "InAs", "host": "B", "guest": null, "share": 0.3, "nitrogen": 0.3}, "what": "one periodic stack of amorphous B₁O₀.₉₁N₀.₃₉ and InAs(001), with two interfaces", "formula": "In48As40B91N39O90", "method": "A stack is periodic, with two abrupt interfaces on InAs(001), and has no native oxide, interlayer, hydrogen or fixed charge. Both of the channel's faces end in In. The insulator has just enough extra anions to take the electrons of the faces' cut bonds. The insulator was melted and quenched between the faces by the learned potential PET-MAD, with every mass set to 25 u, under restraints that keep the channel whole, its back bonds free of anions, the anions apart and the film unpolarised. Then r²SCAN relaxed it for up to about eight steps at one k-point, with the channel's inner planes held, and lined up the two sides by the potentials at their atoms. The insulator's edges are medians over 6 cells of the glass alone, which PET-MAD quenched and r²SCAN relaxed. They are from PBE0 with 1/ε∞ of exact exchange, in one snapshot of PET-MAD's zero-point and 300 K vibrations. The channel's edges are HSE06's at r²SCAN's lattice, with the valence edge raised as spin–orbit coupling raises r²SCAN's. The code is our DFT code, but for the channel's lattice and spin–orbit shift and the glass's ε∞, which are VASP's.", "check_against_measurements": {"summary": "This method failed its check, against internal photoemission from one group on 12 channels and photoemission from seven groups on silicon. Between channels, a change in the insulator's conduction edge over the channel's valence edge was 0.68 eV off (root mean square), where 0.5 was allowed and predicting no change gives 0.70. A change of insulator was 0.69 eV off for electrons, against 0.64, and 0.87 for holes, against 0.92. Without silica, both were about twice as far off as predicting no change. Against internal photoemission, the conduction edges of insulators other than silica lay 0.5 eV too low on silicon, on average, and 0.5 eV too high on germanium. Barriers for holes were 0.7 eV too high on average, and Al₂O₃'s and HfO₂'s on silicon 0.9 to 2.3 eV too high. Nine of the alloy channels weren't compared, SiGe among them. The channel's gap, which the barrier for electrons subtracts, is unchecked, as are the density, the permittivity and the bonds.", "properties": {}}, "caveats": ["The potential feels no long-range field, and it sets where the ions near the interface end up, and so the interface's dipole. Melting eight pairs again in r²SCAN moved their mean barriers by up to 0.7 eV, and the standard errors leave that out.", "A stack has a gap if r²SCAN gives it over 0.3 eV at its one k-point. The others are averaged in, and the mean is unsound if they are the majority.", "By our own rule, a cell is partly crystallised if its cations' strongest Bragg peak is over half a perfect crystal's. Glassy ones have 0.15 to 0.4 of it, and some lie between.", "The hybrid's gaps of these glasses can miss those of real films by about 2 eV either way. Silica's is 9.9 eV against a measured 8.9 (Afanas'ev and Stesmans, 2000)."], "this_stack": {"electron_barrier_ev": null, "hole_barrier_ev": null, "r2scan_gap_at_one_k_point_ev": 0.018}, "mean_of_all_stacks": {"electron_barrier_ev": null, "hole_barrier_ev": null, "percent_with_a_gap": 10.0}, "partly_crystallised": false, "strongest_bragg_peak_of_the_cations": 0.097, "mean_atom_of_the_channel_faces": {"bonds_to_insulator_anions": 2.25, "bonds_to_insulator_cations": 0.062, "bonds_along_the_face": 0.125, "share_with_under_four_bonds": 0.062}, "largest_force_left_ev_angstrom": 0.142, "quench_ps": 14.1, "structure_from_learned_potential": {"lattice_angstrom": [[12.219, 0.0, 0.0], [0.0, 12.219, 0.0], [0.0, 0.0, 35.824]], "sites_fractional": [["In", 0.013, 0.0085, 0.4376], ["In", 0.2922, 0.2906, 0.4159], ["In", 0.9579, 0.4979, 0.4216], ["In", 0.2782, 0.7744, 0.4109], ["In", 0.5051, 0.0216, 0.4199], ["In", 0.7649, 0.24, 0.4263], ["In", 0.5261, 0.5188, 0.4113], ["In", 0.7102, 0.7887, 0.4359], ["As", 0.1218, 0.3894, 0.3874], ["As", 0.3776, 0.1367, 0.3774], ["As", 0.1113, 0.8799, 0.386], ["As", 0.3838, 0.6298, 0.3743], ["As", 0.6492, 0.3724, 0.3809], ["As", 0.8974, 0.122, 0.3858], ["As", 0.6279, 0.8909, 0.3803], ["As", 0.8541, 0.6495, 0.3869], ["In", 0.0054, 0.2543, 0.3411], ["In", 0.2438, 0.9989, 0.3407], ["In", 0.9963, 0.7481, 0.3413], ["In", 0.2473, 0.4998, 0.3387], ["In", 0.512, 0.2606, 0.3383], ["In", 0.7642, 0.0115, 0.3404], ["In", 0.5118, 0.7616, 0.3371], ["In", 0.7609, 0.5101, 0.3391], ["As", 0.125, 0.125, 0.2984], ["As", 0.375, 0.375, 0.2984], ["As", 0.125, 0.625, 0.2984], ["As", 0.375, 0.875, 0.2984], ["As", 0.625, 0.125, 0.2984], ["As", 0.875, 0.375, 0.2984], ["As", 0.625, 0.625, 0.2984], ["As", 0.875, 0.875, 0.2984], ["In", 0.0, 0.0, 0.2558], ["In", 0.25, 0.25, 0.2558], ["In", 0.0, 0.5, 0.2558], ["In", 0.25, 0.75, 0.2558], ["In", 0.5, 0.0, 0.2558], ["In", 0.75, 0.25, 0.2558], ["In", 0.5, 0.5, 0.2558], ["In", 0.75, 0.75, 0.2558], ["As", 0.125, 0.375, 0.2132], ["As", 0.375, 0.125, 0.2132], ["As", 0.125, 0.875, 0.2132], ["As", 0.375, 0.625, 0.2132], ["As", 0.625, 0.375, 0.2132], ["As", 0.875, 0.125, 0.2132], ["As", 0.625, 0.875, 0.2132], ["As", 0.875, 0.625, 0.2132], ["In", 0.0, 0.25, 0.1705], ["In", 0.25, 0.0, 0.1705], ["In", 0.0, 0.75, 0.1705], ["In", 0.25, 0.5, 0.1705], ["In", 0.5, 0.25, 0.1705], ["In", 0.75, 0.0, 0.1705], ["In", 0.5, 0.75, 0.1705], ["In", 0.75, 0.5, 0.1705], ["As", 0.125, 0.125, 0.1279], ["As", 0.375, 0.375, 0.1279], ["As", 0.125, 0.625, 0.1279], ["As", 0.375, 0.875, 0.1279], ["As", 0.625, 0.125, 0.1279], ["As", 0.875, 0.375, 0.1279], ["As", 0.625, 0.625, 0.1279], ["As", 0.875, 0.875, 0.1279], ["In", 0.0072, 0.9887, 0.084], ["In", 0.252, 0.2454, 0.0853], ["In", 0.9986, 0.5026, 0.0869], ["In", 0.2508, 0.7524, 0.0853], ["In", 0.4966, 0.0044, 0.0848], ["In", 0.7517, 0.246, 0.0866], ["In", 0.4926, 0.5079, 0.0865], ["In", 0.7499, 0.7537, 0.0861], ["As", 0.1229, 0.373, 0.0456], ["As", 0.3711, 0.1255, 0.0392], ["As", 0.1267, 0.8591, 0.0389], ["As", 0.3791, 0.6344, 0.0414], ["As", 0.6098, 0.3686, 0.0494], ["As", 0.8748, 0.117, 0.0457], ["As", 0.6242, 0.8782, 0.0439], ["As", 0.8882, 0.6404, 0.044], ["In", 0.9827, 0.2628, 0.0069], ["In", 0.2642, 0.9776, 0.9985], ["In", 0.0688, 0.6713, 0.9967], ["In", 0.2453, 0.4981, 0.0031], ["In", 0.4746, 0.2778, 0.9995], ["In", 0.7223, 0.0281, 0.0036], ["In", 0.5024, 0.7633, 0.9978], ["In", 0.7647, 0.4871, 0.0218], ["B", 0.0638, 0.123, 0.7444], ["N", 0.9506, 0.4933, 0.8996], ["O", 0.1436, 0.3344, 0.6794], ["B", 0.3865, 0.0041, 0.6233], ["O", 0.6308, 0.4193, 0.6387], ["B", 0.1439, 0.3077, 0.768], ["O", 0.0665, 0.7122, 0.5641], ["B", 0.8741, 0.3562, 0.6207], ["B", 0.909, 0.7815, 0.8188], ["B", 0.5379, 0.4562, 0.6557], ["B", 0.0966, 0.3987, 0.707], ["O", 0.7952, 0.9727, 0.9562], ["O", 0.3897, 0.865, 0.9075], ["O", 0.0013, 0.7525, 0.8019], ["B", 0.3877, 0.4477, 0.6043], ["O", 0.3679, 0.9112, 0.4287], ["O", 0.9974, 0.2209, 0.9529], ["O", 0.9982, 0.8974, 0.5674], ["O", 0.0281, 0.7349, 0.499], ["O", 0.9264, 0.8253, 0.9572], ["B", 0.1764, 0.5124, 0.763], ["B", 0.8788, 0.7131, 0.6246], ["B", 0.5691, 0.0869, 0.9417], ["O", 0.5229, 0.9298, 0.4858], ["B", 0.5329, 0.8617, 0.6212], ["O", 0.8762, 0.6009, 0.618], ["B", 0.0295, 0.2098, 0.619], ["O", 0.5602, 0.8917, 0.8599], ["O", 0.6369, 0.3461, 0.887], ["O", 0.4381, 0.5539, 0.4689], ["B", 0.9116, 0.2316, 0.9296], ["O", 0.2505, 0.5457, 0.4784], ["O", 0.9024, 0.8718, 0.8413], ["B", 0.6543, 0.0107, 0.7135], ["B", 0.7562, 0.223, 0.5137], ["B", 0.3581, 0.0413, 0.6966], ["N", 0.9428, 0.2712, 0.6164], ["N", 0.4413, 0.4955, 0.6364], ["N", 0.6126, 0.1571, 0.9116], ["O", 0.5883, 0.3234, 0.9491], ["N", 0.247, 0.8982, 0.4831], ["B", 0.9874, 0.4457, 0.8677], ["B", 0.3661, 0.7783, 0.8851], ["B", 0.6868, 0.4022, 0.4963], ["O", 0.6225, 0.6406, 0.4444], ["B", 0.4713, 0.0309, 0.5016], ["B", 0.6644, 0.1114, 0.8777], ["B", 0.6861, 0.7352, 0.6484], ["O", 0.9456, 0.5607, 0.4834], ["B", 0.7376, 0.2289, 0.8151], ["B", 0.9506, 0.5545, 0.7195], ["B", 0.9065, 0.1975, 0.7848], ["O", 0.3177, 0.6519, 0.6389], ["B", 0.3634, 0.3389, 0.7359], ["B", 0.1986, 0.6631, 0.7824], ["B", 0.6416, 0.5818, 0.4758], ["N", 0.4405, 0.3795, 0.5055], ["B", 0.7926, 0.7992, 0.5057], ["N", 0.2013, 0.9951, 0.5426], ["B", 0.3004, 0.6095, 0.9215], ["B", 0.2512, 0.7221, 0.6584], ["B", 0.9432, 0.6767, 0.4879], ["N", 0.1187, 0.1517, 0.62], ["B", 0.1821, 0.9828, 0.5049], ["O", 0.9179, 0.4641, 0.9656], ["O", 0.4953, 0.2262, 0.6657], ["O", 0.4258, 0.754, 0.8537], ["B", 0.8297, 0.3832, 0.9631], ["B", 0.0273, 0.7279, 0.7135], ["O", 0.6407, 0.1131, 0.4409], ["O", 0.7274, 0.4582, 0.9611], ["O", 0.4344, 0.0138, 0.5394], ["B", 0.6848, 0.7682, 0.9316], ["O", 0.6569, 0.6198, 0.5112], ["B", 0.0009, 0.9268, 0.8485], ["O", 0.9879, 0.0327, 0.8613], ["B", 0.3809, 0.5764, 0.6576], ["N", 0.3805, 0.5731, 0.6979], ["O", 0.0377, 0.835, 0.721], ["O", 0.1725, 0.7793, 0.6394], ["N", 0.829, 0.4233, 0.5889], ["N", 0.7546, 0.1171, 0.4973], ["O", 0.7945, 0.1845, 0.7867], ["O", 0.2123, 0.5425, 0.9116], ["O", 0.7178, 0.3424, 0.8219], ["B", 0.9525, 0.0664, 0.895], ["O", 0.0981, 0.8802, 0.8413], ["O", 0.1098, 0.2155, 0.5275], ["B", 0.0851, 0.3229, 0.5344], ["O", 0.4027, 0.8896, 0.9737], ["B", 0.8932, 0.932, 0.9477], ["B", 0.0838, 0.9995, 0.94], ["B", 0.4922, 0.9466, 0.5616], ["N", 0.1474, 0.5647, 0.7978], ["O", 0.257, 0.727, 0.6965], ["O", 0.7021, 0.0071, 0.8785], ["O", 0.7873, 0.7685, 0.635], ["O", 0.8143, 0.7188, 0.8122], ["B", 0.3319, 0.9527, 0.462], ["O", 0.1174, 0.6322, 0.859], ["N", 0.6928, 0.9147, 0.7257], ["O", 0.7737, 0.7048, 0.9437], ["B", 0.5296, 0.7911, 0.8455], ["B", 0.4029, 0.1676, 0.6599], ["O", 0.5064, 0.0004, 0.9302], ["O", 0.539, 0.4585, 0.6941], ["B", 0.1949, 0.6281, 0.8845], ["O", 0.3316, 0.7212, 0.4694], ["O", 0.3418, 0.2517, 0.7582], ["O", 0.7066, 0.2955, 0.4871], ["N", 0.5912, 0.7905, 0.6376], ["O", 0.1222, 0.3684, 0.5672], ["B", 0.4257, 0.4302, 0.4726], ["O", 0.9012, 0.1635, 0.8988], ["B", 0.0237, 0.5029, 0.5061], ["B", 0.1048, 0.6881, 0.5276], ["B", 0.6727, 0.3013, 0.8546], ["O", 0.4147, 0.3908, 0.4361], ["N", 0.6938, 0.8392, 0.4919], ["B", 0.7292, 0.8172, 0.727], ["O", 0.327, 0.3421, 0.6995], ["O", 0.0354, 0.3423, 0.8634], ["N", 0.291, 0.0513, 0.6071], ["B", 0.6448, 0.1113, 0.4792], ["O", 0.7971, 0.2641, 0.5459], ["N", 0.9809, 0.7729, 0.6199], ["N", 0.2834, 0.6998, 0.8965], ["O", 0.9894, 0.504, 0.8334], ["O", 0.6828, 0.2684, 0.6769], ["O", 0.7699, 0.7197, 0.7279], ["B", 0.0643, 0.7529, 0.6459], ["N", 0.4078, 0.0411, 0.6619], ["B", 0.3931, 0.4172, 0.538], ["B", 0.2958, 0.6364, 0.7159], ["O", 0.0707, 0.0258, 0.7255], ["O", 0.0828, 0.9207, 0.7792], ["O", 0.9517, 0.2509, 0.8142], ["O", 0.998, 0.642, 0.7368], ["N", 0.2778, 0.4578, 0.5394], ["B", 0.0721, 0.1568, 0.4974], ["B", 0.3416, 0.6071, 0.473], ["B", 0.214, 0.5192, 0.5146], ["N", 0.9931, 0.4546, 0.7019], ["N", 0.0205, 0.3833, 0.5059], ["B", 0.8383, 0.0311, 0.4961], ["B", 0.097, 0.8274, 0.8046], ["B", 0.7089, 0.3614, 0.6586], ["O", 0.8279, 0.3055, 0.9341], ["B", 0.818, 0.5412, 0.5928], ["B", 0.4476, 0.4879, 0.714], ["N", 0.2431, 0.605, 0.7492], ["O", 0.9894, 0.2071, 0.4757], ["N", 0.3139, 0.0757, 0.7267], ["B", 0.2597, 0.7855, 0.4935], ["N", 0.6164, 0.0991, 0.7002], ["N", 0.6073, 0.7319, 0.8246], ["O", 0.2137, 0.7327, 0.5217], ["N", 0.721, 0.4419, 0.5312], ["O", 0.9591, 0.6434, 0.9465], ["N", 0.1109, 0.0552, 0.4838], ["B", 0.064, 0.9248, 0.7428], ["B", 0.2702, 0.1677, 0.7454], ["B", 0.042, 0.3036, 0.8278], ["N", 0.1824, 0.0095, 0.9514], ["B", 0.6221, 0.4326, 0.9544], ["N", 0.2934, 0.2108, 0.6522], ["B", 0.5974, 0.1961, 0.6812], ["O", 0.3826, 0.0498, 0.4733], ["O", 0.8428, 0.7235, 0.4804], ["O", 0.5878, 0.7675, 0.949], ["O", 0.6868, 0.648, 0.6736], ["N", 0.1558, 0.1958, 0.7509], ["O", 0.195, 0.7667, 0.793], ["B", 0.9676, 0.3178, 0.4772], ["B", 0.8814, 0.7265, 0.9476], ["B", 0.2438, 0.0217, 0.5734], ["O", 0.8974, 0.3581, 0.4503], ["B", 0.9413, 0.5284, 0.9348], ["N", 0.1061, 0.5617, 0.5235], ["O", 0.1331, 0.3182, 0.806], ["B", 0.0186, 0.7948, 0.5819], ["O", 0.3782, 0.5925, 0.9477], ["B", 0.653, 0.9077, 0.8797], ["N", 0.4663, 0.9358, 0.6024], ["B", 0.7104, 0.7263, 0.8191], ["O", 0.894, 0.013, 0.529], ["N", 0.377, 0.4103, 0.9778], ["O", 0.7041, 0.8258, 0.8994], ["B", 0.881, 0.452, 0.6844], ["O", 0.8267, 0.3366, 0.0008], ["O", 0.6507, 0.47, 0.4687], ["B", 0.9137, 0.9129, 0.5444], ["O", 0.5545, 0.1144, 0.5008], ["O", 0.7526, 0.6021, 0.5685], ["B", 0.7841, 0.3739, 0.5564], ["O", 0.036, 0.6938, 0.6772], ["B", 0.6163, 0.2723, 0.9157], ["B", 0.2204, 0.4193, 0.5723], ["O", 0.864, 0.977, 0.4642], ["B", 0.4337, 0.9165, 0.9372], ["O", 0.2742, 0.4291, 0.6058], ["N", 0.8378, 0.5467, 0.7061], ["B", 0.707, 0.5562, 0.538], ["N", 0.8252, 0.3915, 0.6572], ["O", 0.9597, 0.155, 0.755], ["O", 0.4438, 0.4174, 0.5731], ["N", 0.6818, 0.1854, 0.8478], ["N", 0.9769, 0.9935, 0.9273], ["O", 0.5793, 0.8864, 0.5473], ["B", 0.2503, 0.296, 0.6766], ["B", 0.2268, 0.1399, 0.6274], ["O", 0.5879, 0.1124, 0.9786], ["N", 0.1472, 0.4074, 0.7454], ["B", 0.6001, 0.8832, 0.509], ["B", 0.4322, 0.4964, 0.9601], ["B", 0.0798, 0.5665, 0.8297], ["B", 0.7628, 0.633, 0.7012], ["O", 0.4245, 0.4282, 0.746], ["O", 0.845, 0.8244, 0.5378], ["O", 0.5446, 0.5105, 0.9561]]}, "structure_after_r2scan": {"lattice_angstrom": [[12.219, 0.0, 0.0], [0.0, 12.219, 0.0], [0.0, 0.0, 35.824]], "sites_fractional": [["In", 0.0115, 0.0062, 0.4381], ["In", 0.2854, 0.286, 0.4191], ["In", 0.9481, 0.4958, 0.4236], ["In", 0.274, 0.769, 0.4114], ["In", 0.4926, 0.0206, 0.4186], ["In", 0.7644, 0.2266, 0.4301], ["In", 0.5258, 0.5132, 0.4124], ["In", 0.7014, 0.7916, 0.4373], ["As", 0.1171, 0.3903, 0.3893], ["As", 0.3687, 0.1392, 0.3764], ["As", 0.1079, 0.8751, 0.3862], ["As", 0.3831, 0.6256, 0.3751], ["As", 0.6501, 0.3653, 0.383], ["As", 0.8959, 0.1191, 0.3858], ["As", 0.6228, 0.891, 0.3804], ["As", 0.8484, 0.6479, 0.3873], ["In", 0.0039, 0.2537, 0.3421], ["In", 0.2401, 0.9949, 0.3411], ["In", 0.9926, 0.7438, 0.3417], ["In", 0.245, 0.4974, 0.3397], ["In", 0.5112, 0.2603, 0.3394], ["In", 0.7622, 0.0095, 0.341], ["In", 0.5094, 0.7588, 0.3379], ["In", 0.7563, 0.5051, 0.3403], ["As", 0.125, 0.125, 0.2984], ["As", 0.375, 0.375, 0.2984], ["As", 0.125, 0.625, 0.2984], ["As", 0.375, 0.875, 0.2984], ["As", 0.625, 0.125, 0.2984], ["As", 0.875, 0.375, 0.2984], ["As", 0.625, 0.625, 0.2984], ["As", 0.875, 0.875, 0.2984], ["In", 0.0, 0.0, 0.2558], ["In", 0.25, 0.25, 0.2558], ["In", 0.0, 0.5, 0.2558], ["In", 0.25, 0.75, 0.2558], ["In", 0.5, 0.0, 0.2558], ["In", 0.75, 0.25, 0.2558], ["In", 0.5, 0.5, 0.2558], ["In", 0.75, 0.75, 0.2558], ["As", 0.125, 0.375, 0.2132], ["As", 0.375, 0.125, 0.2132], ["As", 0.125, 0.875, 0.2132], ["As", 0.375, 0.625, 0.2132], ["As", 0.625, 0.375, 0.2132], ["As", 0.875, 0.125, 0.2132], ["As", 0.625, 0.875, 0.2132], ["As", 0.875, 0.625, 0.2132], ["In", 0.0, 0.25, 0.1705], ["In", 0.25, 0.0, 0.1705], ["In", 0.0, 0.75, 0.1705], ["In", 0.25, 0.5, 0.1705], ["In", 0.5, 0.25, 0.1705], ["In", 0.75, 0.0, 0.1705], ["In", 0.5, 0.75, 0.1705], ["In", 0.75, 0.5, 0.1705], ["As", 0.125, 0.125, 0.1279], ["As", 0.375, 0.375, 0.1279], ["As", 0.125, 0.625, 0.1279], ["As", 0.375, 0.875, 0.1279], ["As", 0.625, 0.125, 0.1279], ["As", 0.875, 0.375, 0.1279], ["As", 0.625, 0.625, 0.1279], ["As", 0.875, 0.875, 0.1279], ["In", 0.007, 0.9892, 0.0841], ["In", 0.2537, 0.2441, 0.0848], ["In", 0.9979, 0.5033, 0.0856], ["In", 0.2502, 0.7521, 0.0848], ["In", 0.4975, 0.0019, 0.0844], ["In", 0.7517, 0.2465, 0.0858], ["In", 0.4945, 0.5052, 0.0859], ["In", 0.7529, 0.7507, 0.0848], ["As", 0.1218, 0.3694, 0.045], ["As", 0.3723, 0.1223, 0.0392], ["As", 0.1229, 0.8596, 0.0397], ["As", 0.3737, 0.6269, 0.0419], ["As", 0.6105, 0.3667, 0.0477], ["As", 0.8695, 0.1112, 0.0455], ["As", 0.6197, 0.8708, 0.0439], ["As", 0.8913, 0.6402, 0.0414], ["In", 0.9835, 0.2525, 0.007], ["In", 0.2648, 0.9731, 0.9986], ["In", 0.0768, 0.6767, 0.9926], ["In", 0.2468, 0.4866, 0.001], ["In", 0.4813, 0.2671, 0.9974], ["In", 0.7164, 0.0205, 0.0031], ["In", 0.4974, 0.7516, 0.9974], ["In", 0.7652, 0.4857, 0.0198], ["B", 0.0639, 0.1017, 0.7463], ["N", 0.921, 0.48, 0.896], ["O", 0.1332, 0.3192, 0.6807], ["B", 0.3762, 0.9963, 0.6234], ["O", 0.6227, 0.4063, 0.6383], ["B", 0.1324, 0.2892, 0.7693], ["O", 0.0557, 0.7174, 0.5627], ["B", 0.8634, 0.3565, 0.6188], ["B", 0.9076, 0.7514, 0.8226], ["B", 0.5309, 0.4458, 0.6555], ["B", 0.0859, 0.3821, 0.7085], ["O", 0.7954, 0.9509, 0.9596], ["O", 0.3932, 0.8505, 0.9092], ["O", 0.0007, 0.7218, 0.8063], ["B", 0.3811, 0.4399, 0.6042], ["O", 0.3589, 0.9096, 0.4274], ["O", 0.0011, 0.207, 0.9534], ["O", 0.9844, 0.901, 0.5683], ["O", 0.0208, 0.7341, 0.497], ["O", 0.9281, 0.8055, 0.961], ["B", 0.1686, 0.4921, 0.7648], ["B", 0.8639, 0.7102, 0.6242], ["B", 0.5655, 0.0807, 0.9407], ["O", 0.5094, 0.9148, 0.4866], ["B", 0.519, 0.8496, 0.6214], ["O", 0.8622, 0.5972, 0.6177], ["B", 0.0233, 0.2122, 0.6185], ["O", 0.5642, 0.868, 0.86], ["O", 0.6405, 0.3314, 0.8834], ["O", 0.4275, 0.5499, 0.4682], ["B", 0.9127, 0.2134, 0.9307], ["O", 0.2404, 0.5441, 0.4788], ["O", 0.8997, 0.8437, 0.8443], ["B", 0.6466, 0.002, 0.7149], ["B", 0.7441, 0.2279, 0.5109], ["B", 0.3547, 0.0307, 0.6973], ["N", 0.9343, 0.2712, 0.6143], ["N", 0.4349, 0.4862, 0.6363], ["N", 0.6111, 0.1466, 0.9106], ["O", 0.5918, 0.3171, 0.946], ["N", 0.2426, 0.8969, 0.483], ["B", 0.9692, 0.4307, 0.8652], ["B", 0.3676, 0.7625, 0.8877], ["B", 0.6645, 0.4039, 0.4968], ["O", 0.6105, 0.6456, 0.445], ["B", 0.4659, 0.019, 0.5019], ["B", 0.6592, 0.0947, 0.877], ["B", 0.6724, 0.7254, 0.6487], ["O", 0.9345, 0.559, 0.4845], ["B", 0.7287, 0.2021, 0.8123], ["B", 0.9411, 0.5398, 0.7195], ["B", 0.8979, 0.1665, 0.7846], ["O", 0.307, 0.6385, 0.6389], ["B", 0.3564, 0.3285, 0.7369], ["B", 0.1951, 0.6411, 0.7837], ["B", 0.625, 0.5866, 0.4769], ["N", 0.4246, 0.3748, 0.5045], ["B", 0.7847, 0.7979, 0.5064], ["N", 0.1887, 0.9868, 0.5431], ["B", 0.3026, 0.603, 0.9267], ["B", 0.2344, 0.7027, 0.6582], ["B", 0.9342, 0.6757, 0.4877], ["N", 0.1098, 0.1503, 0.6194], ["B", 0.1775, 0.98, 0.5051], ["O", 0.9265, 0.4496, 0.9612], ["O", 0.4859, 0.2165, 0.6671], ["O", 0.4277, 0.7309, 0.8577], ["B", 0.8341, 0.372, 0.9622], ["B", 0.0187, 0.7118, 0.7127], ["O", 0.6259, 0.1096, 0.4394], ["O", 0.7339, 0.4478, 0.9594], ["O", 0.4256, 0.0062, 0.5393], ["B", 0.6838, 0.7567, 0.9331], ["O", 0.6391, 0.6229, 0.5123], ["B", 0.9976, 0.9001, 0.8514], ["O", 0.9831, 0.0048, 0.8651], ["B", 0.3727, 0.5652, 0.6578], ["N", 0.3722, 0.5608, 0.6981], ["O", 0.0377, 0.8172, 0.7208], ["O", 0.1574, 0.7611, 0.639], ["N", 0.8163, 0.4219, 0.5876], ["N", 0.755, 0.1269, 0.4904], ["O", 0.7861, 0.1533, 0.7847], ["O", 0.2139, 0.5325, 0.9201], ["O", 0.7116, 0.3167, 0.8173], ["B", 0.9508, 0.0437, 0.8983], ["O", 0.0958, 0.856, 0.8436], ["O", 0.106, 0.215, 0.5275], ["B", 0.0786, 0.322, 0.5348], ["O", 0.4036, 0.883, 0.9753], ["B", 0.8953, 0.9142, 0.9517], ["B", 0.0876, 0.9787, 0.9415], ["B", 0.48, 0.9369, 0.5622], ["N", 0.1507, 0.5415, 0.8014], ["O", 0.2341, 0.7021, 0.6964], ["O", 0.6981, 0.9913, 0.8803], ["O", 0.7722, 0.763, 0.6352], ["O", 0.8138, 0.6872, 0.8169], ["B", 0.3264, 0.95, 0.4615], ["O", 0.1199, 0.6043, 0.8643], ["N", 0.6874, 0.9055, 0.7261], ["O", 0.7694, 0.6931, 0.9475], ["B", 0.5324, 0.7648, 0.848], ["B", 0.3938, 0.1579, 0.6612], ["O", 0.5024, 0.9936, 0.9305], ["O", 0.5325, 0.4482, 0.6939], ["B", 0.1966, 0.6112, 0.89], ["O", 0.3243, 0.7181, 0.469], ["O", 0.3358, 0.2423, 0.7595], ["O", 0.6838, 0.2981, 0.4867], ["N", 0.5746, 0.7759, 0.6376], ["O", 0.1124, 0.3667, 0.568], ["B", 0.4163, 0.427, 0.472], ["O", 0.8994, 0.1412, 0.9015], ["B", 0.0153, 0.5019, 0.5068], ["B", 0.0958, 0.6893, 0.527], ["B", 0.6682, 0.281, 0.8509], ["O", 0.4123, 0.3868, 0.4351], ["N", 0.687, 0.8415, 0.493], ["B", 0.7273, 0.8093, 0.7262], ["O", 0.3169, 0.331, 0.7009], ["O", 0.0087, 0.3268, 0.8627], ["N", 0.2816, 0.0475, 0.6067], ["B", 0.6385, 0.1057, 0.4774], ["O", 0.7848, 0.2655, 0.5434], ["N", 0.9665, 0.7688, 0.6191], ["N", 0.2813, 0.6885, 0.9005], ["O", 0.9825, 0.4991, 0.8343], ["O", 0.6756, 0.2558, 0.6772], ["O", 0.7699, 0.7119, 0.7265], ["B", 0.0477, 0.7412, 0.6453], ["N", 0.3989, 0.0315, 0.6616], ["B", 0.3813, 0.4118, 0.5379], ["B", 0.2824, 0.6162, 0.7157], ["O", 0.0773, 0.0038, 0.7286], ["O", 0.0703, 0.8938, 0.7815], ["O", 0.9379, 0.2179, 0.8157], ["O", 0.9922, 0.6259, 0.7363], ["N", 0.2672, 0.4547, 0.5398], ["B", 0.0695, 0.1563, 0.4974], ["B", 0.3317, 0.6038, 0.473], ["B", 0.2045, 0.5182, 0.5154], ["N", 0.9828, 0.4384, 0.7026], ["N", 0.0146, 0.382, 0.5061], ["B", 0.8319, 0.0322, 0.4943], ["B", 0.0928, 0.8027, 0.8067], ["B", 0.6997, 0.3482, 0.6584], ["O", 0.8297, 0.2885, 0.9352], ["B", 0.8023, 0.5396, 0.5929], ["B", 0.4412, 0.4766, 0.7141], ["N", 0.2333, 0.5835, 0.7499], ["O", 0.9867, 0.2057, 0.4755], ["N", 0.3148, 0.0667, 0.7279], ["B", 0.2527, 0.7842, 0.4933], ["N", 0.6029, 0.0904, 0.7029], ["N", 0.6057, 0.6987, 0.8279], ["O", 0.2059, 0.7313, 0.521], ["N", 0.701, 0.4425, 0.5316], ["O", 0.9541, 0.6302, 0.9411], ["N", 0.1095, 0.0553, 0.4835], ["B", 0.0621, 0.9022, 0.7446], ["B", 0.2672, 0.156, 0.7468], ["B", 0.0228, 0.2797, 0.8278], ["N", 0.1897, 0.989, 0.9493], ["B", 0.6276, 0.4237, 0.9529], ["N", 0.2843, 0.2015, 0.653], ["B", 0.5879, 0.1854, 0.6828], ["O", 0.3809, 0.0458, 0.4724], ["O", 0.8335, 0.7229, 0.4804], ["O", 0.5853, 0.7609, 0.9497], ["O", 0.6776, 0.6393, 0.6741], ["N", 0.1515, 0.1789, 0.7527], ["O", 0.1914, 0.745, 0.7945], ["B", 0.9626, 0.3156, 0.4779], ["B", 0.8779, 0.7115, 0.9485], ["B", 0.2337, 0.0154, 0.5734], ["O", 0.8897, 0.3543, 0.4513], ["B", 0.9341, 0.5192, 0.9315], ["N", 0.0971, 0.5624, 0.5234], ["O", 0.1135, 0.3002, 0.8071], ["B", 0.0054, 0.7961, 0.5819], ["O", 0.3862, 0.5886, 0.9513], ["B", 0.6546, 0.8895, 0.8803], ["N", 0.4526, 0.9255, 0.6023], ["B", 0.7097, 0.6959, 0.8233], ["O", 0.8731, 0.0116, 0.5289], ["N", 0.3837, 0.4025, 0.9785], ["O", 0.7082, 0.81, 0.9008], ["B", 0.8729, 0.4392, 0.6847], ["O", 0.8334, 0.3353, 0.0012], ["O", 0.6314, 0.4745, 0.4693], ["B", 0.9, 0.9133, 0.5452], ["O", 0.5575, 0.0957, 0.502], ["O", 0.734, 0.6009, 0.5697], ["B", 0.7685, 0.3743, 0.5554], ["O", 0.0137, 0.6821, 0.6758], ["B", 0.6185, 0.2623, 0.9129], ["B", 0.2117, 0.4164, 0.5731], ["O", 0.8612, 0.9749, 0.4633], ["B", 0.4337, 0.9071, 0.9382], ["O", 0.2674, 0.4222, 0.606], ["N", 0.8285, 0.5345, 0.7056], ["B", 0.6881, 0.5567, 0.5391], ["N", 0.8169, 0.3808, 0.6561], ["O", 0.957, 0.1289, 0.7556], ["O", 0.4348, 0.4092, 0.5723], ["N", 0.6726, 0.1638, 0.8456], ["N", 0.9782, 0.9755, 0.9318], ["O", 0.5676, 0.8759, 0.5484], ["B", 0.2409, 0.2846, 0.6781], ["B", 0.2198, 0.1358, 0.6272], ["O", 0.5828, 0.1095, 0.9779], ["N", 0.1341, 0.3897, 0.7471], ["B", 0.589, 0.8749, 0.5103], ["B", 0.4397, 0.4899, 0.962], ["B", 0.082, 0.5501, 0.8328], ["B", 0.7564, 0.6238, 0.7008], ["O", 0.4189, 0.4174, 0.7461], ["O", 0.838, 0.8202, 0.5384], ["O", 0.5521, 0.5027, 0.9583]]}, "definitions": "The barrier for holes is the channel's valence edge less the insulator's, and that for electrons is the insulator's conduction edge less the channel's. By our own rule, the glass's valence edge passes over one filled level for every 20 anions, which in oxides usually puts it 0.2 to 0.7 eV under the highest, and with nitrogen can put it further. Its conduction edge passes over up to as many empty levels that are spread over fewer than ten atoms.", "notes_on_the_results": {"why_null": "Most of this design's stacks have no gap, so charge can cross their interfaces and pin the line-up. The mean barriers are left null, as are those of each stack with no gap."}, "run_times": ["r²SCAN and HSE06 on the channel's crystal in our DFT code (8 atoms): 52 s on 16 vCPUs (AMD EPYC).", "melt, quench and vibrations of the glass with PET-MAD, 6 runs (136 atoms): 3,403 to 3,578 s each on 4 vCPUs (AMD EPYC).", "r²SCAN relaxation of the glass in our DFT code, 6 runs (136 atoms): 225 to 454 s each on 16 vCPUs (AMD EPYC).", "levels of the glass in our DFT code, once with HSE06 and twice with dielectric-dependent PBE0, 6 runs (136 atoms): 219 to 426 s each on 16 vCPUs (AMD EPYC, Intel Xeon).", "melt and quench of the insulator on the channel with PET-MAD, 10 runs (308 atoms): 629 to 2,347 s each on 16 vCPUs (AMD EPYC, Intel Xeon).", "r²SCAN relaxation of the stack in our DFT code, 10 runs (308 atoms): 593 to 1,280 s each on 16 vCPUs (Intel Xeon)."]}